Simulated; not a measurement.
{"material": "amorphous Al₆₁Si₃₉ oxynitride with 22% N", "family": "silicate glasses and oxynitrides", "design": {"base": "Si", "second": "Al", "second_percent": 61, "third": null, "third_percent": 0, "fourth": null, "fourth_percent": 0, "nitrogen": 22}, "nominal_atomic_percent": {"Al": 24.14, "N": 13.29, "O": 47.13, "Si": 15.43}, "method": "One cell of this glass, which learned potentials quenched from the melt and DFT then relaxed. One cell's values scatter about the glass's. Springs kept the hot anions from pairing. So fast a quench leaves more disorder than a real glass has, and the composition may really crystallise or unmix. VASP then calculated the cells in r²SCAN+rVV10 at one k-point, without spin. A cell counts as relaxed if no force is over 0.15 eV/Å. A learned potential proposes how the ions follow a strain or a field, and directions in which it slides are pinned. That can leave one cell's modulus a fifth too high. The moduli are Voigt's averages, an upper bound. Neighbours are counted within 1.32 times the cation's usual distance to its three nearest anions, and their means are over the cations. The mean bond length averages each kind of bond's median. The formation energy is from the elements' crystals and molecules, whose runs had their own cutoff and k-meshes, with no correction. The electrons' responses are plain r²SCAN's. The spectrum is of independent electrons on a finer mesh, with the empty bands raised by HSE06's shift. Tauc's line is fitted where α is 30,000 to 200,000 per cm, and no gap is given where it ends well below the cells' lowest transitions. The index is at 633 nm, from ε∞ in a finite field, with that spectrum's dispersion.", "check_against_measurements": {"summary": "Against measurements on dense films and bulk glasses of oxides and oxynitrides, this method's mean error, and its root-mean-square error in a change, were: density 1% low and 5% (45 cases); Young's modulus 18% low and 21% (29 cases); index 1% high and 3% (34 cases); dielectric constant κ 3% low and 37% (76 cases); Tauc gap 13% low and 23% (31 cases, and 1 with no value). Over amorphous materials of all sorts, they were 1% high and 2% for 50 bond lengths, and 1% high and 13% for 53 coordination numbers. No formation energy or thermal conductivity was compared.", "properties": {"density": {"bar": "met", "least_change_taken_as_resolved": "12%"}, "Young's modulus": {"bar": "missed, with an error in a change of 21% (23% among films), against a bar of 11% and 64% for predicting no change", "least_change_taken_as_resolved": "26%"}, "refractive index": {"bar": "missed, with an error in a change of 4.1% among films, against a bar of 3.5% and 19% for predicting no change", "least_change_taken_as_resolved": "7%"}, "dielectric constant κ": {"bar": "missed, with an error in a change of 37% (45% among films), against a bar of 15% and 90% for predicting no change", "least_change_taken_as_resolved": "45%"}, "Tauc gap": {"bar": "missed, with an error in a change of 23%, against a bar of 9% and 39% for predicting no change", "least_change_taken_as_resolved": "26%"}, "mean bond length": {"bar": "missed, with an error in a change of 2.7% among films, against a bar of 2% and 22% for predicting no change", "least_change_taken_as_resolved": "4%"}, "mean coordination number": {"bar": "missed, with an error in a change of 13% (15% among films), against a bar of 10% and 69% for predicting no change", "least_change_taken_as_resolved": "17%"}}}, "atoms_in_the_cell": {"Al": 25, "N": 13, "O": 48, "Si": 15}, "density_g_per_cm3": 2.966, "youngs_modulus_gpa": 152.909, "mean_coordination": 4.25, "mean_bond_length_angstrom": 1.77, "formation_energy_ev_per_atom": -2.672, "static_dielectric_constant": 8.109, "refractive_index": 1.72, "tauc_gap_ev": 5.307, "bulk_modulus_gpa": 110.337, "shear_modulus_gpa": 60.247, "electronic_dielectric_constant": 2.905, "hse06_gap_between_levels_at_gamma_ev": 4.415, "failures": [], "structure_from_the_learned_potential": {"cubic_cell_side_angstrom": 10.487, "positions_angstrom": {"Al": [[9.822, 1.74, 1.266], [7.48, 0.833, 9.819], [0.135, 8.576, 6.026], [0.653, 9.386, 3.215], [8.363, 9.586, 5.122], [7.987, 4.607, 1.496], [0.108, 5.68, 6.658], [8.906, 6.615, 9.521], [2.448, 6.012, 1.668], [8.009, 8.85, 8.113], [3.689, 4.455, 9.192], [1.728, 10.301, 8.271], [2.115, 0.397, 0.328], [5.844, 8.756, 4.224], [2.306, 0.559, 5.526], [8.771, 3.548, 9.601], [6.217, 3.148, 8.037], [8.3, 1.421, 6.974], [2.748, 7.991, 6.538], [6.37, 3.163, 4.979], [10.152, 6.842, 1.975], [0.842, 5.399, 9.707], [3.742, 2.122, 3.854], [8.334, 9.827, 2.134], [1.946, 6.524, 4.459]], "N": [[0.765, 3.962, 6.635], [4.762, 6.007, 9.204], [1.671, 1.747, 8.031], [4.826, 9.052, 2.713], [1.128, 7.07, 6.032], [8.96, 0.803, 5.448], [10.353, 3.093, 4.135], [9.962, 8.805, 1.716], [9.038, 0.429, 0.273], [4.648, 8.627, 10.385], [3.304, 0.392, 9.33], [3.94, 0.801, 6.703], [1.533, 9.666, 6.593]], "O": [[8.135, 5.151, 10.265], [5.76, 6.805, 6.718], [3.511, 6.547, 5.437], [6.195, 7.102, 1.522], [3.964, 5.855, 2.471], [2.208, 5.124, 8.708], [7.287, 2.563, 9.345], [0.91, 9.885, 9.875], [0.836, 0.538, 4.079], [9.959, 8.841, 4.409], [8.863, 3.137, 0.955], [5.777, 0.651, 10.06], [8.889, 8.648, 6.621], [2.206, 8.61, 3.828], [3.389, 0.366, 4.049], [2.419, 2.373, 5.129], [4.233, 8.851, 5.683], [9.402, 2.398, 7.958], [7.329, 7.252, 8.67], [1.542, 4.603, 1.057], [1.154, 1.878, 0.848], [5.32, 4.516, 5.416], [6.826, 2.37, 6.594], [10.264, 6.43, 0.28], [7.865, 0.124, 8.197], [10.054, 6.04, 8.314], [1.909, 4.794, 4.288], [9.444, 5.526, 5.301], [3.374, 3.234, 10.431], [7.812, 3.688, 4.176], [2.977, 2.74, 2.46], [6.435, 9.793, 5.652], [1.221, 6.689, 2.749], [6.403, 4.715, 2.199], [9.19, 8.49, 9.475], [2.3, 10.004, 1.807], [9.212, 0.948, 2.772], [5.797, 6.791, 4.099], [2.583, 6.913, 0.194], [9.15, 5.414, 2.669], [0.092, 3.752, 9.405], [5.472, 9.518, 8.031], [7.528, 9.144, 3.597], [6.788, 4.759, 7.974], [3.045, 8.056, 8.299], [7.013, 9.457, 1.034], [5.404, 2.153, 4.041], [4.409, 3.045, 8.193]], "Si": [[4.809, 10.029, 9.46], [5.023, 10.005, 6.528], [9.201, 4.446, 4.159], [1.288, 3.568, 5.074], [6.12, 6.193, 8.197], [9.912, 1.422, 4.239], [3.292, 9.576, 3.054], [9.918, 9.475, 0.076], [0.492, 2.965, 7.939], [5.057, 6.068, 5.457], [3.399, 1.681, 8.054], [5.649, 8.618, 1.28], [2.295, 3.162, 1.113], [5.555, 6.018, 2.534], [3.728, 7.341, 9.605]]}}, "structure_relaxed_by_dft": {"cubic_cell_side_angstrom": 10.463, "positions_angstrom": {"Al": [[9.806, 1.75, 1.267], [7.457, 0.828, 9.816], [0.132, 8.552, 6.014], [0.66, 9.367, 3.198], [8.343, 9.561, 5.109], [7.951, 4.593, 1.488], [0.098, 5.677, 6.642], [8.877, 6.607, 9.501], [2.424, 6.007, 1.668], [7.973, 8.83, 8.092], [3.678, 4.444, 9.163], [1.717, 10.277, 8.245], [2.119, 0.386, 0.328], [5.824, 8.731, 4.229], [2.289, 0.555, 5.501], [8.746, 3.548, 9.575], [6.204, 3.135, 8.032], [8.273, 1.418, 6.962], [2.742, 7.974, 6.513], [6.355, 3.135, 4.975], [10.105, 6.84, 1.977], [0.834, 5.395, 9.685], [3.744, 2.112, 3.851], [8.316, 9.817, 2.136], [1.942, 6.523, 4.444]], "N": [[0.771, 3.964, 6.611], [4.758, 5.98, 9.192], [1.661, 1.745, 8.009], [4.824, 9.028, 2.705], [1.13, 7.051, 6.023], [8.945, 0.802, 5.441], [10.339, 3.097, 4.107], [9.939, 8.791, 1.712], [9.031, 0.437, 0.268], [4.641, 8.597, 10.362], [3.287, 0.384, 9.305], [3.931, 0.799, 6.683], [1.534, 9.643, 6.568]], "O": [[8.099, 5.15, 10.242], [5.75, 6.777, 6.701], [3.503, 6.537, 5.428], [6.207, 7.082, 1.523], [3.946, 5.864, 2.459], [2.201, 5.124, 8.688], [7.267, 2.558, 9.34], [0.912, 9.852, 9.85], [0.845, 0.538, 4.083], [9.942, 8.824, 4.394], [8.846, 3.142, 0.961], [5.752, 0.657, 10.035], [8.864, 8.621, 6.606], [2.21, 8.574, 3.834], [3.382, 0.363, 4.038], [2.42, 2.369, 5.116], [4.245, 8.833, 5.649], [9.365, 2.42, 7.926], [7.307, 7.234, 8.649], [1.528, 4.59, 1.066], [1.156, 1.867, 0.85], [5.29, 4.484, 5.394], [6.792, 2.35, 6.586], [10.235, 6.423, 0.284], [7.853, 0.131, 8.186], [10.024, 6.026, 8.296], [1.927, 4.793, 4.262], [9.41, 5.523, 5.29], [3.357, 3.221, 10.398], [7.789, 3.671, 4.177], [2.983, 2.723, 2.455], [6.442, 9.773, 5.649], [1.196, 6.681, 2.747], [6.367, 4.681, 2.192], [9.151, 8.474, 9.459], [2.278, 9.965, 1.813], [9.201, 0.941, 2.766], [5.788, 6.766, 4.088], [2.563, 6.9, 0.189], [9.108, 5.411, 2.66], [0.093, 3.747, 9.388], [5.469, 9.49, 8.014], [7.508, 9.119, 3.587], [6.796, 4.738, 7.943], [3.059, 8.037, 8.266], [7.006, 9.45, 1.023], [5.412, 2.112, 4.022], [4.4, 3.04, 8.171]], "Si": [[4.792, 10.002, 9.439], [5.023, 9.989, 6.513], [9.174, 4.442, 4.146], [1.295, 3.573, 5.053], [6.112, 6.166, 8.182], [9.894, 1.426, 4.233], [3.293, 9.542, 3.051], [9.896, 9.453, 0.075], [0.489, 2.967, 7.914], [5.042, 6.042, 5.442], [3.389, 1.678, 8.032], [5.649, 8.596, 1.274], [2.288, 3.151, 1.116], [5.542, 6.001, 2.526], [3.722, 7.316, 9.578]]}}, "run_times": ["melt and quench on the learned potential PET-MAD-S 1.6 (with VASP's single points, to correct its pressure), 6 runs (96 to 101 atoms): 5,021 to 6,808 s each on 4 vCPUs (AMD EPYC).", "r²SCAN+rVV10 relaxation in VASP, 6 runs (96 to 101 atoms): 183 to 346 s each on 16 vCPUs (AMD EPYC, Intel Xeon).", "r²SCAN response to a field in VASP, 4 runs (96 to 101 atoms): 416 to 897 s each on 16 vCPUs (AMD EPYC, Intel Xeon).", "r²SCAN+rVV10 force constants in VASP, 4 runs (96 to 101 atoms): 334 to 835 s each on 16 vCPUs (AMD EPYC, Intel Xeon).", "r²SCAN+rVV10 elastic constants in VASP, 6 runs (96 to 101 atoms): 566 to 791 s each on 16 vCPUs (AMD EPYC, Intel Xeon).", "HSE06 levels in VASP, 4 runs (96 to 101 atoms): 95 to 141 s each on 16 vCPUs (AMD EPYC).", "r²SCAN optical spectrum in VASP, 4 runs (96 to 101 atoms): 272 to 691 s each on 16 vCPUs (AMD EPYC, Intel Xeon)."]}